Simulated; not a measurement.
{"formula": "Na2HgZnBr6", "space_group": "R32", "property": "band gap", "method": {"name": "HSE06, without phonons or spin–orbit coupling, but for the values that name the coupling", "program": "dft", "known_error": "In our tests on 31 oxides and halides of Zn, Cd, Ga, In, Ge, Sn or Sb, HSE06's gap was nearly always narrower than the measured one, by 0.55 eV on average."}, "notes": ["The change that spin–orbit coupling makes to the gap is from HSE06 made self-consistent with it.", "Coordinates of k are in the reciprocal axes of the conventional cell."], "values": {"band_gap_eV": 3.66, "gap_type": "direct", "valence_top_at": "Γ", "conduction_bottom_at": "Γ", "least_direct_gap_eV": 3.66, "band_gap_with_spin_orbit_eV": 3.54, "least_direct_gap_with_spin_orbit_eV": 3.54}, "structure": {"cell": {"a": 7.173, "c": 19.994}, "sites": [["Na", "6c", 0, 0, 0.247], ["Hg", "3a", 0, 0, 0], ["Zn", "3b", 0, 0, 0.5], ["Br", "9d", 0.3561, 0, 0], ["Br", "9e", 0.6743, 0, 0.5]], "relaxed_in": "r²SCAN+rVV10", "starting_structure": "a calculated one from the Alexandria database"}, "ground_state": {"method": "r²SCAN+rVV10", "program": "dft", "energy_above_hull_meV_per_atom": 53, "band_gap_eV": 2.88, "band_gap_with_spin_orbit_eV": 2.79, "magnetic_order": "none"}, "notes_on_the_results": {"notes": ["The valence bands are as high at a point near k = (0, 0, 0.33), to within 0.01 eV."]}, "run_times": {"this_property": ["HSE06 single point with band energies, 2 runs (10 atoms): 10 s (16 k-points, bands at 1 k-point) and 57 s (50 k-points, bands at 4 k-points) on 16 vCPUs (Intel Xeon).", "HSE06+SOC single point with band energies (10 atoms, 16 k-points, bands at 1 k-point): 1.8 min on 16 vCPUs (Intel Xeon).", "Together these used 47 vCPU-minutes."]}}